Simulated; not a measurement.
{"formula": "Y3Sc7Ni4", "space_group": "C2/m", "property": "Bader charges", "method": {"name": "r²SCAN, with Bader's analysis of the density", "program": "our DFT code", "known_error": "In our tests on over 100 crystals, our DFT code's and VASP's mean charges of an element differed by 0.01 e in the median, and by about 0.3 e at most, in perchlorates, where our DFT code's match a calculation with all the electrons."}, "notes": ["Sites are numbered by element in the order of the structure's list, and are given only where an element's atoms differ by 0.05 e or more.", "A Bader charge is not an oxidation state: in a salt it's usually smaller, and in an alloy it also counts how the atoms share the space.", "Our own script averages the atoms' charges, and gives any maximum of the density on a bond between two like atoms of a non-metal or metalloid to those atoms.", "Electrons between the atoms, as in an electride, count as an atom's unless the density has a maximum there."], "structure": {"cell": {"a": 18.076, "b": 3.617, "c": 11.244, "beta": 124.9}, "sites": [["Y", "2a", 0, 0, 0], ["Y", "4i", 0.3151, 0, 0.3254], ["Sc", "2c", 0, 0, 0.5], ["Sc", "4i", 0.1609, 0, 0.3889], ["Sc", "4i", 0.3145, 0, 0.9705], ["Sc", "4i", 0.4931, 0, 0.2696], ["Ni", "4i", 0.1288, 0, 0.8227], ["Ni", "4i", 0.3493, 0, 0.776]], "relaxed_in": "r²SCAN", "starting_structure": "a calculated one from the Alexandria database"}, "values": {"mean_charges_e": {"Y": 1.36, "Sc": 0.86, "Ni": -2.53}, "charges_of_unlike_sites_e": {"Y1": 1.52, "Y2": 1.28, "Sc1": 0.03, "Sc2": 0.79, "Sc3": 1.28, "Sc4": 0.93, "Ni1": -2.56, "Ni2": -2.51}, "mean_basin_volumes_Å3": {"Y": 18.9, "Sc": 17.1, "Ni": 31.3}}, "ground_state": {"method": "r²SCAN", "program": "our DFT code", "energy_above_hull_meV_per_atom": 89, "magnetic_order": "none"}, "run_times": {"this_property": ["Our DFT code, r²SCAN single point with Bader charges (14 atoms, 375 k-points): 60 s on 16 vCPUs (Intel Xeon)."]}}